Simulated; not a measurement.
{"formula": "Sc4NiRh2Au", "space_group": "R-3m", "property": "orbital make-up of the electronic states", "method": {"name": "r²SCAN, with Löwdin's projections of the states", "program": "our DFT code", "known_error": "In our tests on 61 crystals, our DFT code and VASP agreed within 0.05 eV on a centre and 1 point on a share nine times in ten, but another choice of orbitals often changes a share by 10 to 60% of itself, and typically moves a centre by 0.1 eV, or by 0.3 for an early metal's d and 0.7 for a metal's p."}, "notes": ["Our DFT code projects the states on free atoms' orbitals, made orthogonal by Löwdin's method, and our own script averages over energy, so counts and shares are approximate.", "A shell's centre is the mean energy of the middle 80% of its filled states, over all its element's atoms, and its marks are the means around their 10% and 90% points. Its count includes its share of the bonds, so a formally empty shell has one too.", "Energies are from the Fermi level, and states are counted down to −12 eV, or −17 for Sc 3d. A shell may have gaps between its marks, so its centre is a mean and needn't be a level. Weight in a distant band can pull a mark far out, and the centre too.", "Densities of states are of both spins, and are converged to about 5%, except beside narrow peaks and in dips. Those at the Fermi level are averaged over about 0.1 eV, so beside a steep edge they take in its tail.", "The rest of the states lies in shells that aren't named, such as most elements' outer s, or in no orbital, as between the atoms. Most metals' empty p shells aren't projected on, so their neighbours' counts and shares take in part of that weight.", "The d shell of Sc is wide enough to take in part of the neighbours' states, so its weight in the filled states and at the Fermi level can be too high.", "These states are calculated without spin–orbit coupling, which would split Au 5d."], "values": {"filled_shells": {"Sc 3d": {"electrons_per_atom": 1.8, "centre_eV": -2.44, "lower_mark_eV": -4.9, "upper_mark_eV": -0.4}, "Ni 3d": {"electrons_per_atom": 8.9, "centre_eV": -1.99, "lower_mark_eV": -3.0, "upper_mark_eV": -1.1}, "Rh 4d": {"electrons_per_atom": 8.5, "centre_eV": -2.76, "lower_mark_eV": -3.8, "upper_mark_eV": -1.6}, "Au 5d": {"electrons_per_atom": 9.5, "centre_eV": -5.64, "lower_mark_eV": -5.9, "upper_mark_eV": -4.5}}, "states_at_the_fermi_level_per_eV_per_atom": 0.58, "mean_states_per_eV_per_atom_in_ranges_from_the_fermi_level": {"−1.5 to 0 eV": 0.51, "−0.3 to 0 eV": 0.59, "0 to 0.3 eV": 0.63, "0 to 1.5 eV": 0.92}, "shares_at_the_fermi_level_percent": {"Sc 3d": 42, "Rh 4d": 17, "Ni 3d": 11, "Au 5d": 3, "the rest": 27}, "states_at_the_fermi_level_per_eV_per_atom_of_its_element": {"Sc 3d": 0.49, "Ni 3d": 0.52, "Rh 4d": 0.39, "Au 5d": 0.12}}, "structure": {"cell": {"a": 4.587, "c": 22.513}, "sites": [["Sc", "6c", 0, 0, 0.1206], ["Sc", "6c", 0, 0, 0.3716], ["Ni", "3a", 0, 0, 0], ["Rh", "6c", 0, 0, 0.2511], ["Au", "3b", 0, 0, 0.5]], "relaxed_in": "r²SCAN", "starting_structure": "a calculated one from the Alexandria database"}, "ground_state": {"method": "r²SCAN", "program": "our DFT code", "energy_above_hull_meV_per_atom": 49, "magnetic_order": "none"}, "notes_on_the_results": {"notes": ["Within 1.5 eV of the Fermi level the density of states, per eV and atom and averaged over about 0.1 eV, is highest (1.57) at the upper end of that range. Within 1.5 eV of the Fermi level it is lowest (0.35) at −0.80 eV."]}, "run_times": {"this_property": ["Our DFT code, r²SCAN single point with density of states (8 atoms, 9×9×9 k-mesh, 17×17×17 k-mesh for the density of states): 25 s on 16 vCPUs (AMD EPYC)."]}}